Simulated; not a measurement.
{"formula": "CdSiAsP", "space_group": "I2_12_12_1", "property": "vacancy", "of": {"defect": "Cd vacancy", "charge": 0}, "method": {"name": "r²SCAN supercell, relaxed in a fixed cell", "program": "dft", "known_error": "In 25 pure metals the vacancy's energy was 0.3 eV from the measured one on average and up to 1.1 eV off, and five vacancies other than O's in compounds with a gap were 0.2 to 1.1 eV too low; no alloy or metallic compound was checked, and of magnetic compounds only two oxides, whose O vacancies were 0.3 and 0.9 eV too high."}, "notes": ["It is in a supercell of 64 atoms that repeats every 11.7 Å.", "In the compound the chemical potential of Cd is at most its element's, and wherever it is lower, the vacancy costs less by as much.", "This functional tends to spread holes that may really be localised, with a distortion and a deep level, and no starting structure was made to localise a single one.", "Only the neutral defect was calculated, though in a crystal with a gap a charged one may cost less.", "The remaining notes are on the crystal's structure and ground state.", "The gap in r²SCAN is typically 20 to 30% too narrow, by our tests."], "caution": "Some of these results are doubtful; see the notes after them.", "values": {"formation_energy_with_its_atom_put_in_its_element_eV": 2.75, "the_same_with_no_atom_moved_eV": 3.19, "element_as": "hcp Cd (space group P6_3/mmc)", "change_of_net_moment_muB": null}, "structure": {"cell": {"a": 5.766, "b": 5.846, "c": 10.705}, "sites": [["Cd", "4c", 0, 0.25, 0.1173], ["Si", "4c", 0, 0.25, 0.6208], ["As", "4a", 0.2884, 0, 0.25], ["P", "4b", 0.25, 0.5485, 0]], "relaxed_in": "r²SCAN", "starting_structure": "a calculated one, made by putting other elements into a structure from the Materials Project or the Crystallography Open Database and relaxing it with the learned potential PET-OMat"}, "ground_state": {"method": "r²SCAN", "program": "dft", "energy_above_hull_meV_per_atom": 6, "magnetic_order": "none"}, "notes_on_the_results": {"notes": ["Relaxing moves the nearest atoms: 2 P by 0.17 Å inwards; 2 As by 0.31 Å inwards.", "It has a moment of 1.16 μB. This cell's electrons don't divide between the spins in whole numbers, as a lone defect's would, so its moment is unsure. The crystal's gap in r²SCAN is 1.49 eV, and the vacancy leaves 2.0 holes in the valence band or near it. Electrons or holes crowd the band of so small a cell, and an estimate of that, 0.21 eV, has been taken off the energy. Even so, the vacancy's energy can lie 0.5 eV from a lone one's.", "A learned potential (PET-OMat) gave DFT its first guess, and found no other low minimum by pushing the atoms around this vacancy. From the undistorted crystal, DFT reached the same energy. Four further starting structures for DFT had a new bond between two of the vacancy's anions. Those gave no clearly lower form."]}, "run_times": {"this_property": ["The learned potential PET-OMat, relaxations of a supercell with a vacancy (63 atoms, 1 defect position): 26 s on 16 vCPUs (Intel Xeon).", "r²SCAN relaxation in a fixed cell, 13 runs (4 k-points): from 30 s (63 atoms, 9 steps) to 96 s (63 atoms, spin-polarised, 3 steps) on 16 vCPUs, summing to 13 min.", "r²SCAN single point, 14 runs (63 atoms, spin-polarised): from 28 s (4 k-points) to 3.4 min (3×3×3 k-mesh) on 16 vCPUs, summing to 14 min.", "r²SCAN single point, 2 runs (8 atoms): 18 s (32 k-points) and 48 s (216 k-points) on 4 vCPUs (Intel Xeon).", "Together these used 7.5 vCPU-hours.", "Its runs, timed or not, include those on the perfect crystal, but not any shared ones behind its element's energy."]}}